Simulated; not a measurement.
{"reaction": "[MoOF₃(HF)(H₂O)] + HF ⇌ [MoF₅(H₂O)] + H₂O", "what": "Exchange of hydroxide, oxide or water for HF, to give Mo(V) with 5 × fluoride, at a net charge of 0", "ligand": {"name": "fluoride", "as_a_neutral_molecule": "HF", "SMILES_without_its_movable_protons,_and_with_its_donors_numbered": "[F-:1]"}, "about": "An equilibrium in water at 25 °C and infinite dilution, of the sort that decides what wet etches, cleans and polishes dissolve and keep in solution. A complex here has one central atom, and is given in its lowest form found, with whatever number of bound waters that has. Ions and ligands are crossed to fill series, so many of these species would really precipitate, polymerise or react further, or form too slowly to be seen, and none of that is considered.", "series": ["Exchange of hydroxide, oxide or water for HF, to give M(V) with 5 × fluoride, at a net charge of 0", "Exchange of hydroxide, oxide or water for L, with a charge of 0, to give Mo(V) with 5 × L, at a net charge of 0", "Exchange of hydroxide, oxide or water for HF, to give Mo(V) with n × fluoride, at a net charge of 0", "Exchange of hydroxide, oxide or water for HF, to give Mo(V) with 5 × fluoride, at a net charge of q"], "method": {"solvent": "There are two models of the water, both inside a continuum. The fuller one gives each solute 12 explicit outer waters, beyond any that are bound to its centre. The other has no outer waters. The continuum has no hydrogen bonds, and hydrates small or highly charged ions too weakly, so without outer waters a reaction that neutralises charge is often too favourable by many powers of ten.", "structures": "The learned potential OrbMol-v2, with a cheap continuum and corrections from DFT, searched the number of bound waters, the donors, the protons' places, the shape and the conformation. The lowest forms were then relaxed in B3LYP-D4 by PySCF, in C-PCM water with SMD's radii, with def2-SVP on H to F, def2-TZVP on heavier atoms (less the main groups' f functions), and diffuse functions on N, chalcogens and halogens. They were ranked by their free energy in ωB97M-V, the main method, less 8 kJ/mol for each bound water, which is our estimate of its gain from outer waters. The lowest was given outer waters, as were any close second and any likely form with one or two more bound waters, which may last only among outer ones. The lowest of those was then taken, by that method and the potential's vibrations, or by DFT's own where those were in doubt. It's used in every method. The model with no outer waters uses the form from which that cluster was begun, which needn't be its own lowest. Except under its clusters, a species is described below as it is with no outer waters.", "outer_waters": "The learned potential searched about 250 arrangements of the outer waters on that form, and B3LYP-D4 relaxed the whole of the likeliest cluster in which the solute keeps its protons and ligands. Its vibrations are from one-sided differences of DFT's forces, less the potential's estimate of their anharmonic error. A solute X has the chemical potential of X(H₂O)₁₂, less that of (H₂O)₁₂ at a twelfth of the liquid's concentration. One minimum so stands for the liquid's many arrangements. Bound waters may come off as it relaxes, which leaves more than 12 outer ones, and those further ones are subtracted at water's own chemical potential. The solute's conformation isn't searched again among the waters, so it may keep an inner hydrogen bond that they would really open. A free ligand, or an ion with only water's ligands, usually has the mean of two or three independent searches. Any CCSD(T) value with outer waters is ωB97M-V's, plus what CCSD(T) changes in the reaction without them, in which each proton is for this counted as H₃O⁺ less H₂O. There is none if a species has another form among the waters.", "free_energies": "All methods share the terms for nuclear motion: a rigid rotor with B3LYP-D4's unscaled harmonic vibrations, from differences of its forces, with Grimme's free-rotor entropy for modes under about 100 cm⁻¹. Small imaginary wavenumbers, which waters' nearly free turns often give, count as real. The terms include the spin's multiplicity and the symmetry number, which for a complex and its clusters is that of its donors on the nearest ideal polyhedron, halved if it's chiral and its ligand isn't. A linear complex has the whole molecule's, if that is larger. Other forms, conformers and orbital degeneracy aren't counted. Solutes are at 1 mol/L, and water is the pure liquid.", "stand_ins": "So it searched again, with a closed-shell element standing in for the centre, for the outer waters of [MoOF₃(HF)(H₂O)], and for the outer waters of [MoF₅(H₂O)]. DFT relaxed both results with the real element, and the second was taken if it was clearly lower or a new form.", "energies": "Final energies are single points by PySCF, in the def2-TZVPD basis with density fitting, in SMD's continuum of water at 25 °C, with SMD18's radii for Br and I and at least 2 Å for each metal. Elements past Kr have def2's scalar-relativistic core potentials, and there is no other relativity, no spin–orbit coupling and no counterpoise correction. The second continuum is C-PCM, with 1.2 times the van der Waals radii (1.32 Å for H, and at least 2.4 Å for metals) and no surface tensions. The values in a vacuum are on the same structures. There most ions with two or more negative charges don't bind their last electrons, which only the basis holds in. Open shells are unrestricted. Several fillings of the centre's open shell were tried where its levels lie close.", "water": "With outer waters, a water molecule's chemical potential is the step from (H₂O)₁₂ to (H₂O)₁₃, by the means of about 16 searches of each. Without them, it's that of one molecule in the continuum, at 55.34 mol/L.", "properties": "Charges, spins and Wiberg's bond orders are of ωB97M-V's orbitals in SMD, in intrinsic atomic orbitals that are built on the free atoms' Hartree–Fock orbitals. The frontier levels are that calculation's too, where the lowest empty one is often a diffuse state, and the dipole is about the centre of mass.", "tests": "Of 464 species that were searched again with twice the starts, 13 came out over 14 kJ/mol lower with outer waters, which is 2.5 powers of ten in a constant, and 13 as much higher. The largest fall was 25 kJ/mol. Of 925 searches of outer waters on ions that had several, 1 ended over 25 kJ/mol above their middle one, or the lower of two. Such a stray is left out, but wouldn't be noticed in a complex with a ligand, which nearly always has only one. In 189 reactions with no outer waters, ωB97M-V/def2-QZVPPD was 2.9 kJ/mol from the main method on average (4.2% of their free energies' mean size). In 189 reactions with no outer waters, ωB97M-V by Psi4 was 0.9 kJ/mol from the main method on average (1.3% of their free energies' mean size).", "runs": "The runs below include those on rival forms, whose warnings needn't apply to the forms that are used."}, "no_value_with_outer_waters": "No cluster of [MoOF₃(HF)(H₂O)] lasted in DFT: in 5 attempts, a hydroxide or hydronium ion split off.", "results": [{"model": "with no outer waters", "equation": "[MoOF₃(HF)(H₂O)] + HF ⇌ [MoF₅(H₂O)] + H₂O", "known_error": "We found too few measured constants of this sort to check it. As a rough guide, this is the check of our binding constants. Against 553 binding constants that were measured, or follow from measured constants, ωB97M-V's values with no outer waters were 9.3 powers of ten off on average (185% of their mean size), with a mean error of +9.3.", "log₁₀ K of exchange": {"ωB97M-V": -6.2, "PBE0-D3(BJ)": -5.7, "r²SCAN-D4": -2.3, "LC-ωPBE-D3(BJ)": -4.8}, "agreement": "The 4 methods agree in sign, and span 3.9, or 63% of ωB97M-V's value. They share the structures and the model of the water, whose errors aren't in that spread.", "in_another_continuum": {"ωB97M-V in C-PCM": -6.3}}], "free_energy's_parts_kJ_per_mol": {"ωB97M-V energy in a vacuum": -3.7, "ωB97M-V SMD solvation": 19.4, "B3LYP-D4 nuclear motion, with spin and symmetry": 19.9, "total with no outer waters": 35.6}, "species": [{"species": "[MoOF₃(HF)(H₂O)]", "spin": "doublet", "spins_tried": ["doublet"], "ωB97M-V_⟨S²⟩": 0.755, "coordination_number": 6, "shape": "distorted octahedral", "opposite_each_other": ["F and H₂O", "HF and O"], "bonds_to_the_centre": [{"donor": "F", "B3LYP-D4_lengths_Å": [1.915, 1.921, 1.924], "ωB97M-V_bond_orders": [0.62, 0.6, 0.6]}, {"donor": "HF", "B3LYP-D4_lengths_Å": [2.648], "ωB97M-V_bond_orders": [0.07]}, {"donor": "O", "B3LYP-D4_lengths_Å": [1.659], "ωB97M-V_bond_orders": [2.0]}, {"donor": "H₂O", "B3LYP-D4_lengths_Å": [2.106], "ωB97M-V_bond_orders": [0.36]}], "ωB97M-V_charges_e": {"Mo": 1.94, "F, on average": -0.58, "HF": 0.04, "H₂O": 0.24, "O": -0.49}, "ωB97M-V_spin_on_the_centre": 0.94, "most_positive_proton": {"on": "F", "ωB97M-V_charge_e": 0.516, "B3LYP-D4_bond_length_Å": 0.94}, "ωB97M-V_levels_eV": {"highest filled": -9.371, "lowest empty": -0.201}, "ωB97M-V_dipole_D": 10.29, "ωB97M-V_SMD_solvation_energy_kJ_per_mol": -115.2, "B3LYP-D4_zero_point_energy_kJ_per_mol": 117.5, "symmetry_number": 1, "searched": {"relaxations by the learned potential": 176, "constitutions ranked by DFT": 7, "forms that DFT began to relax": 9}}, {"species": "HF", "spin": "singlet", "most_positive_proton": {"on": "F", "ωB97M-V_charge_e": 0.511, "B3LYP-D4_bond_length_Å": 0.936}, "ωB97M-V_most_negative_donor's_charge_e": -0.51, "ωB97M-V_levels_eV": {"highest filled": -14.327, "lowest empty": 2.126}, "ωB97M-V_dipole_D": 2.17, "ωB97M-V_SMD_solvation_energy_kJ_per_mol": -17.9, "B3LYP-D4_zero_point_energy_kJ_per_mol": 23.4, "symmetry_number": 1, "searched": {"relaxations by the learned potential": 88, "constitutions ranked by DFT": 1, "forms that DFT began to relax": 1}, "its_clusters_with_outer_waters": [{"hydrogen_bonds_given_to_the_outer_waters": 1, "hydrogen_bonds_taken_from_them": 2, "ωB97M-V_charge_on_them_e": 0.17, "ωB97M-V_chemical_potential_less_that_with_no_outer_waters_kJ_per_mol": -12.1}, {"hydrogen_bonds_given_to_the_outer_waters": 1, "hydrogen_bonds_taken_from_them": 1, "ωB97M-V_charge_on_them_e": 0.16, "ωB97M-V_chemical_potential_less_that_with_no_outer_waters_kJ_per_mol": -9.1}, {"hydrogen_bonds_given_to_the_outer_waters": 1, "hydrogen_bonds_taken_from_them": 2, "ωB97M-V_charge_on_them_e": 0.17, "ωB97M-V_chemical_potential_less_that_with_no_outer_waters_kJ_per_mol": -8.6}]}, {"species": "[MoF₅(H₂O)]", "spin": "doublet", "spins_tried": ["doublet"], "ωB97M-V_⟨S²⟩": 0.753, "coordination_number": 6, "shape": "octahedral", "opposite_each_other": ["F and F", "F and F", "F and H₂O"], "bonds_to_the_centre": [{"donor": "F", "B3LYP-D4_lengths_Å": [1.846, 1.848, 1.873, 1.901, 1.901], "ωB97M-V_bond_orders": [0.8, 0.8, 0.75, 0.68, 0.68]}, {"donor": "H₂O", "B3LYP-D4_lengths_Å": [2.095], "ωB97M-V_bond_orders": [0.39]}], "ωB97M-V_charges_e": {"Mo": 2.16, "F, on average": -0.48, "H₂O": 0.26}, "ωB97M-V_spin_on_the_centre": 0.86, "most_positive_proton": {"on": "O", "ωB97M-V_charge_e": 0.466, "B3LYP-D4_bond_length_Å": 0.975}, "ωB97M-V_levels_eV": {"highest filled": -10.287, "lowest empty": -2.195}, "ωB97M-V_dipole_D": 8.94, "ωB97M-V_SMD_solvation_energy_kJ_per_mol": -82.9, "B3LYP-D4_zero_point_energy_kJ_per_mol": 92.1, "symmetry_number": 4, "searched": {"relaxations by the learned potential": 176, "constitutions ranked by DFT": 4, "forms that DFT began to relax": 9}, "other_forms": [{"form": "[MoF₅(H₂O)₂]", "spin": "doublet", "shape": "capped trigonal prismatic", "donors": {"F": 5, "H₂O": 2}, "free_energy_above_it_with_no_outer_waters_kJ_per_mol": {"ωB97M-V": 25.5, "PBE0-D3(BJ)": 31.8, "r²SCAN-D4": 20.5, "LC-ωPBE-D3(BJ)": 37.1}}], "B3LYP-D4_harmonic_wavenumbers_cm⁻¹": "95 111 122 136 182 182 220 236 237 249 273 449 572 595 619 646 675 742 1598 3687 3766", "B3LYP-D4_atoms_Å": "Mo 0.000 0.000 0.000; F -1.240 -1.328 -0.558; F -1.346 0.881 0.959; F -0.338 0.981 -1.529; F 0.509 -1.087 1.403; F 1.278 1.290 0.564; O 1.494 -0.954 -1.116; H 2.356 -0.542 -1.309; H 1.306 -1.625 -1.799", "its_clusters_with_outer_waters": [{"hydrogen_bonds_given_to_the_outer_waters": 2, "hydrogen_bonds_taken_from_them": 1, "ωB97M-V_charge_on_them_e": 0.32, "B3LYP-D4_bonds_to_the_centre_Å": {"F": [1.859, 1.86, 1.904, 1.917, 1.923], "H₂O": [1.97]}, "ωB97M-V_chemical_potential_less_that_with_no_outer_waters_kJ_per_mol": -12.9}], "the_first_cluster's_B3LYP-D4_atoms_Å": "Mo 0.000 0.000 0.000; F -0.809 1.642 -0.334; F -0.581 0.177 1.818; F 1.637 0.915 0.424; F -1.608 -0.922 -0.434; F 0.820 -1.610 0.438; O 0.552 -0.126 -1.887; H 1.355 0.445 -2.331; H -0.135 -0.359 -2.630; O -1.255 3.046 -3.704; H -1.851 2.435 -3.215; H -0.628 2.456 -4.177; O 4.084 -0.476 -4.014; H 3.344 -0.861 -4.546; H 4.374 -1.191 -3.426; O 0.569 1.336 -5.060; H 0.831 1.830 -5.852; H 1.285 1.464 -4.391; O -4.561 1.086 -4.935; H -4.095 1.857 -5.335; H -4.108 0.289 -5.294; O 2.298 1.230 -2.975; H 3.092 0.687 -3.227; H 2.548 1.966 -2.348; O 2.543 3.144 -1.152; H 2.288 2.561 -0.416; H 1.716 3.638 -1.384; O 1.855 -1.233 -5.475; H 1.322 -1.901 -5.016; H 1.331 -0.408 -5.401; O -1.146 -0.452 -3.746; H -1.864 0.103 -3.341; H -0.694 0.144 -4.380; O -3.040 1.172 -2.711; H -3.472 0.989 -1.863; H -3.742 1.143 -3.415; O 0.241 4.450 -1.862; H 0.401 5.323 -2.251; H -0.293 3.961 -2.537; O -3.170 -1.253 -5.631; H -2.790 -1.289 -6.522; H -2.402 -1.124 -5.036; O -3.158 3.359 -5.740; H -2.704 3.310 -6.594; H -2.439 3.326 -5.066"}], "run_times": ["a search by a learned potential (OrbMol-v2, with a cheap continuum), with single points and forces by B3LYP-D4 in C-PCM water in PySCF, 2 runs (12 to 13 atoms): 129 to 171 s each on 8 vCPUs (AMD EPYC, Intel Xeon).", "relaxation of the likeliest forms by B3LYP-D4 in C-PCM water, in PySCF, 2 runs (12 to 13 atoms): 460 to 543 s each on 8 vCPUs (AMD EPYC).", "a search by a learned potential (OrbMol-v2, with a cheap continuum), with single points by B3LYP-D4 in C-PCM water in PySCF, 2 runs (2 to 3 atoms): 18 to 21 s each on 8 vCPUs (AMD EPYC).", "relaxation of the likeliest forms by B3LYP-D4 in C-PCM water, in PySCF, 2 runs (2 to 3 atoms): 16 to 17 s each on 4 vCPUs (AMD EPYC).", "vibrations by B3LYP-D4 in C-PCM water, in PySCF, 3 runs (2 to 9 atoms): 5 to 259 s each on 4 vCPUs (AMD EPYC, Intel Xeon).", "def2-TZVPD single points in PySCF, in four functionals in SMD water, and in ωB97M-V also in C-PCM and a vacuum, 10 runs (2 to 12 atoms): 9 to 379 s each on 4 vCPUs (AMD EPYC).", "vibrations by B3LYP-D4 in C-PCM water, in PySCF, 2 runs (10 to 12 atoms): 136 to 217 s each on 16 vCPUs (AMD EPYC, Intel Xeon).", "a search of outer waters by a learned potential (OrbMol-v2, with a cheap continuum), 5 runs (38 to 46 atoms): 374 to 843 s each on 32 vCPUs (AMD EPYC, Intel Xeon).", "relaxation with outer waters by B3LYP-D4 in C-PCM water, in PySCF, 7 runs (38 to 46 atoms): 313 to 3,692 s each on 16 vCPUs (AMD EPYC, Intel Xeon).", "a search of outer waters by a learned potential (OrbMol-v2, with a cheap continuum), with a closed-shell stand-in for the centre, 2 runs (45 to 46 atoms): 942 to 1,234 s each on 32 vCPUs (AMD EPYC).", "vibrations with outer waters by B3LYP-D4 in C-PCM water, in PySCF, 5 runs (38 to 45 atoms): 856 to 2,992 s each on 32 vCPUs (AMD EPYC, Intel Xeon).", "def2-TZVPD single points in PySCF, in three functionals in SMD water, 3 runs (38 atoms): 551 to 857 s each on 8 vCPUs (AMD EPYC, Intel Xeon).", "def2-TZVPD single points in PySCF, in three functionals in SMD water (45 atoms): 1,217 s on 16 vCPUs (Intel Xeon)."]}